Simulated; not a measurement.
{"subject": "Segregation of Cu in place of Si to the coincidence interface of tetragonal MoSi2(110) with Ti-terminated TiN(111)", "series": ["Guests in place of Si at the coincidence interface of tetragonal MoSi2(110) with Ti-terminated TiN(111), in which the guest changes", "Cu in place of Si at the interfaces of MoSi2 (C11b), in which the other material or the faces that meet changes"], "method": "Plane-wave PAW r²SCAN, at a cutoff of 510 eV, with no spin–orbit coupling, zero-point energy or entropy. The periodic cell has 135 sites and one guest for every 0.71 nm² of the interface, 9.0 Å from its images. Its size is fixed, and its second interface, whose atoms are held, is 13.6 Å away across the MoSi2. The learned potential PET-MAD proposed forms at the interface from 63 starts. r²SCAN relaxed 7 of those forms, mostly the likeliest to be lowest. The perfect crystal, in a cell of 81 sites, was searched likewise. Throughout, the perfect crystal included, the guest replaces one Si atom. It may prefer another sort of site, which isn't compared here. A guest beside a vacancy wasn't tried, and a large one may lie lower there. Nor was it tried on the sites of the TiN or inside that, where it may lie lower. Relaxations ran to 0.015 eV/Å, looser than the program's default, on 6 k-points with a Gaussian smearing of 0.25 eV. Each energy is a single point on 35 k-points, at a smearing of 0.15 eV, with a search for lower electronic states, extrapolated to no smearing. In those the program solves a few k-points and interpolates to the rest, which isn't its default, and the search's trials take a coarser mesh. The other cells' meshes are about as dense. The other methods are such single points on r²SCAN's lowest structures, scaled to their own volume of MoSi2: PBEsol (480 eV, lengths × 0.9978) and RPBE (480 eV, lengths × 1.0101). Neighbours are an element's atoms up to 1.25 times as far as its nearest. A segregation energy is a form's energy less that of the guest's lowest form in the perfect crystal, so a negative one means that the interface binds it. The perfect crystal's lowest form was also relaxed in r²SCAN in a cell of 432 sites. That changes its lowest energy by -0.34 eV in r²SCAN, -0.26 eV in PBEsol and -0.27 eV in RPBE, and the segregation energies count from there. Whether the guest would dissolve or precipitate isn't tested.", "known_errors": "In our tests on 6 cases at interfaces, twice the area moved the lowest segregation energy by 0.04 eV on average (8% of the mean size, and at most 0.11 eV), and the change in the work of separation by 0.07 eV on average (8% of the mean size, and at most 0.18 eV). Harder searches on other potentials found a form over 0.05 eV lower, in the bulk or at the interface, in none of 20 random cases, and on the faces in 4 of 20. None of those tests had a compound wire or SiO2. In MoSi2 and WSi2 a defect's energy can converge slowly with the cell's size. So a weak binding's sign may differ at a lower coverage. ", "lab_check": "Too few measurements could be compared to pass or fail our segregation energies at interfaces. Against the only one, a loosely measured enthalpy at Al's interface with Al₂O₃, r²SCAN bound the guest too weakly, by 57% of the measured size.", "clean_interface": {"method": "r²SCAN", "surface_cells_of_wire_and_partner": [4, 9], "angle_between_their_shortest_lattice_vectors_deg": 0.1, "wire_strain_percent": 0, "partner_principal_strains_percent": [0.9, 0.6], "wire_thickness_A": 13.6, "partner_thickness_A": 9.6, "wire_atoms_in_a_full_layer": 12, "wire_atoms_added_at_the_interface": 0, "wires_outer_layers": [{"atoms": 12, "spacing_from_the_partners_first_layer_A": 2.34}], "pairs_across_the_interface": {"Mo-N": {"shortest_A": 3.6}, "Mo-Ti": {"shortest_A": 2.52, "within_3.77_A": {"pairs_per_nm2": 24.0, "mean_A": 3.26}}, "Si-N": {"shortest_A": 3.49}, "Si-Ti": {"shortest_A": 2.47, "within_3.25_A": {"pairs_per_nm2": 19.8, "mean_A": 2.66}}}, "work_of_separation_J_m2": 4.33, "work_of_parting_one_layer_within_the_wire_J_m2": 3.93, "found_by": "learned potentials' searches over translations and the number of the wire's formula units, with the lowest forms relaxed in r²SCAN. The orientation and termination were chosen, and the interface was kept sharp."}, "in_the_perfect_crystal": [{"form": "in place of Si", "r²SCAN": {"site_without_the_guest": {"neighbours": "9 Si at a mean 2.88 Å and 5 Mo at a mean 2.60 Å", "Voronoi_volume_A3": 13.4}, "guest_to_neighbours_A": {"Si": [2.51, 2.51, 2.51, 2.51, 2.53], "Mo": [2.65, 2.7, 2.7, 2.7, 2.7]}, "guest_Voronoi_volume_A3": 13.1, "largest_move_of_the_host_A": 0.1, "guest_Bader_charge_e": -0.18, "guest_Hirshfeld_moment_muB": 0.0}, "PBEsol": {"guest_Hirshfeld_moment_muB": 0.0}, "RPBE": {"guest_Hirshfeld_moment_muB": 0.0}}], "at_the_interface": [{"form": "in place of Si, 1.1 Å from the plane", "such_places_per_nm2": 2.82, "r²SCAN": {"site_without_the_guest": {"neighbours": "4 Si at a mean 2.64 Å, 4 Mo at a mean 2.63 Å and 3 Ti at a mean 2.89 Å", "Voronoi_volume_A3": 14.1}, "guest_to_neighbours_A": {"Si": [2.46, 2.49, 2.55, 2.71], "Ti": [2.62, 2.65], "Mo": [2.67, 2.68, 2.75, 2.83]}, "guest_Voronoi_volume_A3": 14.0, "largest_move_of_the_host_A": 0.21, "guest_Bader_charge_e": -0.45, "guest_Hirshfeld_moment_muB": 0.0, "segregation_energy_eV": -0.35}, "PBEsol": {"guest_Hirshfeld_moment_muB": 0.0}, "RPBE": {"guest_Hirshfeld_moment_muB": 0.0}}, {"form": "in place of Si, 1.1 Å from the plane", "such_places_per_nm2": 2.82, "r²SCAN": {"site_without_the_guest": {"neighbours": "4 Mo at a mean 2.62 Å, 5 Si at a mean 2.76 Å, 2 Ti at a mean 2.71 Å and 3 N at a mean 3.94 Å", "Voronoi_volume_A3": 14.2}, "guest_to_neighbours_A": {"Si": [2.5, 2.5, 2.56, 2.7], "Ti": [2.62, 2.66], "Mo": [2.68, 2.69, 2.72, 2.82], "N": [3.37, 4.02, 4.02]}, "guest_Voronoi_volume_A3": 14.1, "largest_move_of_the_host_A": 0.2, "guest_Bader_charge_e": -0.43, "guest_Hirshfeld_moment_muB": 0.0, "segregation_energy_eV": -0.33}}, {"form": "in place of Si, 1.4 Å from the plane (the tightest site)", "such_places_per_nm2": 1.41, "r²SCAN": {"site_without_the_guest": {"neighbours": "4 Mo at a mean 2.58 Å, 6 Si at a mean 2.70 Å and 1 Ti at a mean 2.47 Å", "Voronoi_volume_A3": 12.9}, "guest_to_neighbours_A": {"Si": [2.4, 2.42, 2.42, 2.44], "Ti": [2.46], "Mo": [2.54, 2.67, 2.72, 2.72]}, "guest_Voronoi_volume_A3": 12.6, "largest_move_of_the_host_A": 0.14, "guest_Bader_charge_e": -0.41, "guest_Hirshfeld_moment_muB": 0.0, "segregation_energy_eV": -0.32}}, {"form": "in place of Si, 1.4 Å from the plane", "such_places_per_nm2": 1.41, "r²SCAN": {"site_without_the_guest": {"neighbours": "4 Mo at a mean 2.57 Å, 6 Si at a mean 2.72 Å and 1 Ti at a mean 2.47 Å", "Voronoi_volume_A3": 13.1}, "guest_to_neighbours_A": {"Si": [2.41, 2.47, 2.47, 2.49], "Ti": [2.46], "Mo": [2.55, 2.65, 2.7, 2.7]}, "guest_Voronoi_volume_A3": 12.8, "largest_move_of_the_host_A": 0.13, "guest_Bader_charge_e": -0.38, "guest_Hirshfeld_moment_muB": 0.0, "segregation_energy_eV": -0.24}}, {"form": "in place of Si, 1.1 Å from the plane", "such_places_per_nm2": 1.41, "r²SCAN": {"site_without_the_guest": {"neighbours": "4 Si at a mean 2.66 Å, 4 Mo at a mean 2.63 Å and 3 Ti at a mean 2.88 Å", "Voronoi_volume_A3": 14.2}, "guest_to_neighbours_A": {"Si": [2.47, 2.56, 2.56, 2.67], "Ti": [2.64, 2.64], "Mo": [2.64, 2.65, 2.79, 2.82]}, "guest_Voronoi_volume_A3": 14.1, "largest_move_of_the_host_A": 0.17, "guest_Bader_charge_e": -0.42, "guest_Hirshfeld_moment_muB": 0.0, "segregation_energy_eV": -0.2}}, {"form": "in place of Si, 1.1 Å from the plane (the roomiest site)", "such_places_per_nm2": 1.41, "r²SCAN": {"site_without_the_guest": {"neighbours": "4 Mo at a mean 2.62 Å, 6 Si at a mean 2.85 Å, 3 Ti at a mean 2.91 Å and 3 N at a mean 3.94 Å", "Voronoi_volume_A3": 14.2}, "guest_to_neighbours_A": {"Si": [2.5, 2.59, 2.59, 2.65], "Ti": [2.65, 2.65], "Mo": [2.65, 2.65, 2.75, 2.82], "N": [3.38, 4.07, 4.07]}, "guest_Voronoi_volume_A3": 14.2, "largest_move_of_the_host_A": 0.15, "guest_Bader_charge_e": -0.39, "guest_Hirshfeld_moment_muB": 0.0, "segregation_energy_eV": -0.13}}], "lowest_form": {"segregation_energy_eV": {"r²SCAN": -0.35, "PBEsol": -0.31, "RPBE": -0.32}, "agreement": "The methods agree on the sign. In r²SCAN, PBEsol and RPBE the interface binds the guest. They span 0.04 eV, or 11% of the largest."}, "cohesion": {"method": "The cell is parted between its two materials by 13 Å of vacuum, with a dipole correction, and relaxed. The change in the work of separation is the guest's energy on the faces less that in its lowest form at the interface (Rice and Wang's measure), so a positive one strengthens it and a negative one embrittles it. This is ideal brittle parting, with no plasticity, and it matters only as far as the guest gathers there. r²SCAN relaxed 3 of the potential's forms on the faces. The two materials stay joined at the cell's second interface.", "lab_check": "This sort missed its lab check, of the sign of a guest's effect on adhesion. With the guest in the lowest form that counted on either face, r²SCAN (in some cases r²SCAN+rVV10) had the right sign in 12 of 13 cases where it lowers a measured adhesion, and in 6 of 11 where it raises one (3 of 11 before we found values on oxides' faces unsound, and stopped counting them). With the guest kept on the wire's face those were 9 of 13 and 9 of 11. Most of the measurements are loose, and a bare face can be far more reactive than a real one.", "doubts": ["Some of these results are doubtful; see the notes after them."], "with_the_guest_on_the_face_of_the_wire": {"form": "in place of Si, 0.2 Å beyond the outermost plane of the face of MoSi2", "r²SCAN": {"site_without_the_guest": {"neighbours": "4 Si at a mean 2.61 Å and 4 Mo at a mean 2.61 Å"}, "guest_to_neighbours_A": {"Si": [2.51, 2.6, 2.6, 2.71], "Mo": [2.66, 2.66, 2.66, 2.83]}, "largest_move_of_the_host_A": 0.06, "guest_Bader_charge_e": -0.05, "guest_Hirshfeld_moment_muB": 0.0, "change_in_work_function_eV": 0.05, "segregation_energy_eV": -0.93}, "PBEsol": {"guest_Hirshfeld_moment_muB": 0.0}, "RPBE": {"guest_Hirshfeld_moment_muB": 0.0}, "change_in_work_of_separation_eV_per_guest": {"r²SCAN": -0.58, "PBEsol": -0.53, "RPBE": -0.6}, "at_this_coverage": {"r²SCAN": {"J_m2": -0.13, "percent_of_the_clean_work": -3.0}}, "agreement": "The methods agree on the sign. In r²SCAN, PBEsol and RPBE it lowers the work of separation of the interface. They span 0.07 eV, or 12% of the largest."}, "with_the_guest_on_the_face_of_the_other_material": {"form": "1.9 Å beyond the outermost plane of the face of TiN, with one Si site left empty on the other face", "r²SCAN": {"site_without_the_guest": {"neighbours": "4 Si at a mean 2.61 Å and 4 Mo at a mean 2.61 Å"}, "guest_to_neighbours_A": {"Ti": [2.55, 2.55, 2.56], "N": [3.44, 3.45, 3.45]}, "largest_move_of_the_host_A": 0.07, "guest_Bader_charge_e": -0.75, "guest_Hirshfeld_moment_muB": 0.03, "change_in_work_function_eV": -0.31, "segregation_energy_eV": 0.03}, "PBEsol": {"guest_Hirshfeld_moment_muB": 0.09}, "RPBE": {"guest_Hirshfeld_moment_muB": 0.08}, "change_in_work_of_separation_eV_per_guest": {"r²SCAN": 0.39, "PBEsol": 0.62, "RPBE": 0.08}, "at_this_coverage": {"r²SCAN": {"J_m2": 0.09, "percent_of_the_clean_work": 2.0}}, "agreement": "The methods agree on the sign. In r²SCAN, PBEsol and RPBE it raises the work of this parting, which isn't the easiest. They span 0.54 eV, or 87% of the largest."}, "notes_on_the_results": {"doubts": ["In r²SCAN, PBEsol and RPBE, on the faces, the cell without the guest is magnetic, and the guest can change its moments.", "The clean MoSi2 parts more easily within itself, so this isn't where the joint would break, and its own atoms may also gain by staying on the other face."]}}, "structure": {"about": "The lowest form at the interface, relaxed in r²SCAN, in Å, from the guest outwards. The interface is normal to z.", "cell": [[9.035, 0.0, 0.0], [4.496, 7.837, 0.0], [1.122, 0.65, 23.159]], "atoms": "Cu 0.00 0.00 0.00; Si 2.10 -1.19 -0.46; Si -2.15 -1.23 -0.12; Si 0.01 2.54 -0.14; Ti 0.78 1.31 2.13; Ti -0.73 -1.34 2.17; Mo -0.02 -2.66 -0.25; Mo 2.29 1.38 -0.24; Si 1.09 0.66 -2.39; Mo -2.36 1.38 -0.19; Mo -1.16 -0.64 -2.50; Si -1.16 1.96 -2.39; Ti 2.31 -1.33 2.01; Si 1.08 -1.96 -2.51; N -0.70 0.40 3.31; Ti -2.20 1.27 2.32; N 2.29 0.41 3.24; N 0.79 -2.20 3.25; Si -3.40 0.67 -2.40; Si -1.12 -3.24 -2.51; Mo 1.09 3.27 -2.50; Mo 3.39 -0.64 -2.49; Si 2.24 -3.80 -0.12; Si 4.43 -0.05 -0.13; Ti -3.73 -1.30 2.09; Ti -0.76 3.88 2.08; N 0.77 3.03 3.24; Si -2.26 -3.87 -0.44; N -2.23 -2.20 3.25; Ti 3.83 1.29 2.09; Ti 0.78 -0.45 4.47; Si 3.36 1.97 -2.46; Si -3.40 -1.94 -2.45; Si -0.02 0.01 -4.72; Ti 2.27 3.89 2.04; N -2.23 3.03 3.31; N -3.74 0.41 3.31; Ti -0.71 2.17 4.50; Ti -2.23 -0.48 4.51; Si 4.47 2.67 -0.16; Mo -4.51 -2.61 -0.24; Si -2.25 -1.29 -4.72; Si 2.27 -1.29 -4.73; Mo 2.25 1.31 -4.74; Si -0.01 2.62 -4.73; Mo -2.27 1.32 -4.74; Mo 0.00 -2.61 -4.75; Ti 2.29 2.16 4.42; Ti -0.72 -3.08 4.43; N 3.79 3.02 3.24; Ti 3.79 -0.45 4.45; Ti 2.29 -3.07 4.46; N 0.78 1.27 5.71; N -0.71 -1.32 5.72; N 2.29 -1.33 5.71; N -2.24 1.29 5.75; Ti -3.73 -3.07 4.41; N -5.24 -2.20 3.24; Si -4.53 0.00 -4.73; Si -2.28 -3.92 -4.74; Ti 5.30 3.88 2.13; Si -5.65 -3.25 -2.45; N -3.76 -1.32 5.71; N 3.78 1.27 5.71; N -0.75 3.91 5.71; Mo 5.62 3.28 -2.48; Si 4.52 2.62 -4.72; Mo -4.52 -2.61 -4.75; Ti -0.74 0.42 7.01; Mo -1.13 -0.65 -7.00; Si 1.14 0.67 -7.00; N 2.27 3.90 5.68; Ti 5.27 2.16 4.50; Ti 2.28 0.42 6.95; Si -1.14 1.96 -6.98; Ti 0.77 -2.20 6.96; Si 1.12 -1.97 -6.99; Ti 0.74 3.02 6.92; Ti -2.23 -2.18 6.92; Si -3.37 0.66 -6.98; Si -1.12 -3.26 -6.99; Mo 3.39 -0.65 -6.99; Mo 1.12 3.26 -7.01; Ti -3.74 0.42 6.99; Ti -2.25 3.03 7.00; Si 3.36 1.96 -7.00; Si -3.39 -1.97 -7.00; N 0.77 -0.45 8.18; Ti 3.79 3.03 6.91; N -0.74 2.17 8.17; N -2.24 -0.45 8.17; N 2.27 2.14 8.11; N -0.71 -3.05 8.11; N 5.29 3.91 5.71; Ti -5.24 -2.19 6.95; N 3.78 -0.45 8.17; N 2.28 -3.06 8.18; Si -6.78 -3.92 -4.72; Si 0.01 0.00 -9.27; Ti -0.75 -1.35 9.32; N -3.76 -3.06 8.11; Ti 0.78 1.32 9.32; Si -5.62 -3.26 -7.00; Mo 5.64 3.27 -7.00; Si 2.30 -1.30 -9.20; Mo -2.24 1.31 -9.25; Mo 0.00 -2.63 -9.24; Si -2.24 -1.31 -9.27; Mo 2.26 1.30 -9.29; Si 0.01 2.61 -9.32; Ti -2.23 1.30 9.38; Ti 2.27 -1.33 9.41; N 5.28 2.17 8.17; Ti -3.74 -1.34 9.28; Ti 3.76 1.31 9.28; Ti -0.72 3.90 9.32; Ti 2.26 3.90 9.08; Si -4.53 -0.02 -9.21; Si -2.25 -3.93 -9.33; Si 4.52 2.61 -9.27; Mo -4.50 -2.62 -9.29; Ti 5.24 3.90 9.32; Si 1.17 -1.96 -11.28; Mo -1.11 -0.66 -11.48; Si -3.39 0.63 -11.30; Si 2.30 1.22 11.53; Si 0.09 -2.59 11.54; Si -2.27 -1.29 11.56; Si -0.03 2.58 11.57; Mo 3.42 -0.66 -11.46; Mo 1.14 3.25 -11.56; Si -6.76 -3.93 -9.27; Si -4.54 -2.57 11.53; Si 4.53 2.56 11.56; Mo 5.66 3.25 -11.48"}, "run_times": ["relaxations with the learned potential PET-MAD, which propose the guest's sites, 3 runs (81 to 135 atoms): 48 to 194 s each on 16 vCPUs (AMD EPYC).", "r²SCAN relaxation, 12 runs (81 to 135 atoms): 49 to 1,005 s each on 8 vCPUs (AMD EPYC, Intel Xeon).", "r²SCAN single point, with a search for lower electronic states, in the DFT code, 4 runs (81 atoms): 231 to 803 s each on 8 vCPUs (AMD EPYC, Intel Xeon).", "PBEsol stresses of the perfect crystal, for its lattice, in the DFT code (3 atoms): 20 s on 16 vCPUs (AMD EPYC).", "PBEsol single point, with a search for lower electronic states, in the DFT code, 4 runs (81 atoms): 127 to 852 s each on 8 vCPUs (AMD EPYC, Intel Xeon).", "RPBE stresses of the perfect crystal, for its lattice, in the DFT code (3 atoms): 19 s on 16 vCPUs (AMD EPYC).", "RPBE single point, with a search for lower electronic states, in the DFT code, 4 runs (81 atoms): 97 to 367 s each on 8 vCPUs (AMD EPYC, Intel Xeon).", "r²SCAN single point, with a search for lower electronic states, in the DFT code, 2 runs (135 atoms): 37 to 137 s each on one H200.", "r²SCAN single point, with a search for lower electronic states, in the DFT code, 6 runs (135 atoms): 443 to 2,202 s each on 16 vCPUs (AMD EPYC, Intel Xeon).", "PBEsol single point, with a search for lower electronic states, in the DFT code, 5 runs (135 to 432 atoms): 22 to 66 s each on one H100.", "PBEsol single point, with a search for lower electronic states, in the DFT code, 2 runs (135 atoms): 19 to 51 s each on one H200.", "RPBE single point, with a search for lower electronic states, in the DFT code, 7 runs (135 to 432 atoms): 21 to 67 s each on one H100.", "r²SCAN relaxation (135 atoms): 44 s on one H200.", "r²SCAN relaxation, 5 runs (135 to 432 atoms): 21 to 74 s each on one H100.", "r²SCAN single point, with a search for lower electronic states, in the DFT code, 4 runs (135 to 432 atoms): 52 to 159 s each on one H100.", "rev-vdW-DF2 stresses of the perfect crystal, for its lattice, in the DFT code (3 atoms): 36 s on 16 vCPUs (Intel Xeon).", "rev-vdW-DF2 single point, with a search for lower electronic states, in the DFT code, 2 runs (81 atoms): 126 to 232 s each on 8 vCPUs (AMD EPYC, Intel Xeon).", "rev-vdW-DF2 single point, with a search for lower electronic states, in the DFT code, 2 runs (432 atoms): 23 to 35 s each on one H100."]}